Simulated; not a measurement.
{"formula": "C16H12BClN2", "space_group": "P2_1", "property": "relaxed structure and formation energy", "method": {"name": "r²SCAN+rVV10", "program": "dft", "known_error": "On molecular and organic crystals with hydrogen in our tests, none with a Hubbard U, it put 14 formation energies 0.1 eV per atom below their measured enthalpies, and made volumes 5% too small, on average. Its competing phases and elements may have used any of our builds. Put on one zero, their energies agreed within 0.13 meV per atom in nine of ten, but about one magnetic run in fifty ended in another state."}, "notes": ["The hull is built from a list of measured and predicted phases of these elements, in the same method. Most of those were relaxed by a learned potential and then loosely by DFT, which in a few left the potential's cell as it was.", "The formation energy leaves out zero-point energy, which matters with so much hydrogen, and in our tests those of compounds rich in N–H bonds lay 0.06 to 0.19 eV per atom below their measured enthalpies.", "The cohesive energy is relative to free atoms, and not to free molecules.", "An organic compound can lie far above the hull and still keep, since its bonds change only over high barriers.", "The groups are judged by their atoms' distances, and leave out bonds to metals.", "A label such as C1 counts that element's sites, in the structure's order.", "The formation energy is relative to graphite, H₂ molecules, α-rhombohedral B, N₂ molecules and Cl₂ molecules.", "Our list of phases has no other structure of this formula, so none was compared.", "In a crystal of molecules, the gap in r²SCAN+rVV10 was typically 35 to 45% narrower than by G₀W₀ in our tests."], "structure": {"cell": {"a": 4.574, "b": 10.213, "c": 13.319, "beta": 97.28}, "sites": [["C", "2a", 0.0092, 0, 0.1072], ["C", "2a", 0.0697, 0.1189, 0.2702], ["C", "2a", 0.0838, 0.9846, 0.0099], ["C", "2a", 0.1387, 0.103, 0.1698], ["C", "2a", 0.1655, 0.6502, 0.3755], ["C", "2a", 0.1992, 0.2192, 0.3304], ["C", "2a", 0.1983, 0.6405, 0.2737], ["C", "2a", 0.287, 0.0702, 0.9742], ["C", "2a", 0.3034, 0.7482, 0.4362], ["C", "2a", 0.3426, 0.1903, 0.1321], ["C", "2a", 0.3955, 0.3054, 0.292], ["C", "2a", 0.3757, 0.7315, 0.2329], ["C", "2a", 0.4144, 0.1709, 0.033], ["C", "2a", 0.4681, 0.292, 0.1955], ["C", "2a", 0.4758, 0.3309, 0.7088], ["C", "2a", 0.4815, 0.837, 0.3935], ["H", "2a", 0.018, 0.4067, 0.0379], ["H", "2a", 0.0886, 0.5634, 0.2276], ["H", "2a", 0.1663, 0.5485, 0.6234], ["H", "2a", 0.146, 0.2307, 0.4069], ["H", "2a", 0.2669, 0.3448, 0.9014], ["H", "2a", 0.2761, 0.7539, 0.5157], ["H", "2a", 0.3481, 0.055, 0.899], ["H", "2a", 0.3726, 0.8567, 0.8324], ["H", "2a", 0.394, 0.7244, 0.1527], ["H", "2a", 0.4093, 0.4117, 0.5572], ["H", "2a", 0.418, 0.7333, 0.993], ["H", "2a", 0.4925, 0.3842, 0.3396], ["B", "2a", 0.2647, 0.4285, 0.754], ["N", "2a", 0.1273, 0.5328, 0.6953], ["N", "2a", 0.1878, 0.4174, 0.8541], ["Cl", "2a", 0.0516, 0.0361, 0.5709]], "relaxed_in": "r²SCAN+rVV10", "before_relaxation": {"source": "a measured one from the Crystallography Open Database", "space_group": "P2_1", "cell": {"a": 4.716, "b": 10.281, "c": 13.571, "beta": 96.55}, "sites": [["C", "2a", 0.0105, 0, 0.1103], ["C", "2a", 0.0738, 0.1182, 0.2695], ["C", "2a", 0.0804, 0.9846, 0.0146], ["C", "2a", 0.1391, 0.1009, 0.1708], ["C", "2a", 0.1801, 0.6566, 0.3739], ["C", "2a", 0.2031, 0.2166, 0.3277], ["C", "2a", 0.219, 0.6475, 0.2754], ["C", "2a", 0.2761, 0.0675, 0.9787], ["C", "2a", 0.31, 0.7537, 0.4322], ["C", "2a", 0.3366, 0.1859, 0.1326], ["C", "2a", 0.395, 0.3001, 0.2886], ["C", "2a", 0.3963, 0.7359, 0.2365], ["C", "2a", 0.4036, 0.1659, 0.0348], ["C", "2a", 0.4629, 0.2855, 0.1945], ["C", "2a", 0.4634, 0.3343, 0.7076], ["C", "2a", 0.4863, 0.8411, 0.3915], ["H", "2a", 0.0039, 0.4186, 0.0254], ["H", "2a", 0.1275, 0.5829, 0.2357], ["H", "2a", 0.134, 0.5429, 0.6393], ["H", "2a", 0.1624, 0.2271, 0.3927], ["H", "2a", 0.257, 0.3639, 0.8886], ["H", "2a", 0.2795, 0.7606, 0.4985], ["H", "2a", 0.3219, 0.0557, 0.9144], ["H", "2a", 0.4062, 0.8416, 0.8294], ["H", "2a", 0.4229, 0.7291, 0.1698], ["H", "2a", 0.426, 0.4065, 0.5686], ["H", "2a", 0.4654, 0.7198, 0.9913], ["H", "2a", 0.4782, 0.3673, 0.3278], ["B", "2a", 0.2545, 0.4312, 0.7518], ["N", "2a", 0.1196, 0.5332, 0.6957], ["N", "2a", 0.1813, 0.4188, 0.8497], ["Cl", "2a", 0.0368, 0.0446, 0.575]]}}, "values": {"formation_energy_eV_per_atom": -0.093, "energy_above_hull_meV_per_atom": 208, "cohesive_energy_eV_per_atom": 5.36, "band_gap_eV": 2.06, "gap_is_direct": true, "least_direct_gap_eV": 2.06, "density_g_per_cm3": 1.5, "volume_Å3_per_atom": 9.64, "magnetic_order": "none", "covalent_groups_of_non_metals_per_formula_unit": {"C16H12BClN2": 1}, "dimensions_of_bonding": 0, "is_polar": true, "nearest_neighbours_Å": {"H–N": 1.01, "C–H": 1.08, "C–C": 1.38, "C–N": 1.38, "B–N": 1.42, "C–Cl": 1.74}, "neighbours": {"C1 and C2": "1 N at 1.38 Å and 2 C at 1.39 to 1.42 Å", "C3, C6, C7, C8, C9, C11, C12, C13, C14 and C16": "1 H at 1.08 to 1.09 Å and 2 C at 1.38 to 1.41 Å (C–C–C 118 to 122°)", "C4 and C10": "3 C at 1.41 to 1.43 Å", "C5": "2 C at 1.39 Å (122° apart) and 1 Cl at 1.74 Å", "C15": "2 C at 1.40 Å (117° apart) and 1 B at 1.56 Å", "H1, H2, H4, H6, H7, H8, H9, H10, H11 and H12": "1 C at 1.08 to 1.09 Å", "H3": "1 N at 1.01 Å, facing 1 Cl at 2.66 Å (N–H···Cl 146°)", "H5": "1 N at 1.01 Å", "B": "2 N at 1.42 and 1.43 Å and 1 C at 1.56 Å", "N1 and N2": "1 H at 1.01 Å, 1 C at 1.38 Å and 1 B at 1.42 to 1.43 Å (C–N–B 123 to 124°)", "Cl": "1 C at 1.74 Å"}, "lowest_mixture_of_other_formulas": [{"formula": "C", "share_of_atoms": 0.438}, {"formula": "CH4", "space_group": "I-43m", "share_of_atoms": 0.312, "formation_energy_eV_per_atom": -0.258, "structure_is_from": "the Materials Project"}, {"formula": "NH4Cl", "space_group": "P-43m", "share_of_atoms": 0.188, "formation_energy_eV_per_atom": -0.706, "structure_is_from": "the Materials Project"}, {"formula": "BN", "space_group": "P6_3/mmc", "share_of_atoms": 0.062, "formation_energy_eV_per_atom": -1.409, "structure_is_from": "the Materials Project"}], "energy_above_that_mixture_meV_per_atom": 208}, "measured": ["Measured at an unlisted temperature: a = 4.716 Å, b = 10.281 Å, c = 13.571 Å and β = 96.55° (Akerman et al., Acta Crystallographica E, 2011; COD 2231243). The relaxed volume is 5.6% smaller. In the measured cell, the relaxed fractional coordinates put every atom but H within 0.13 Å of its measured place, and every H within 0.29 Å. A measured place of H is often rough, above all where it was found with X-rays, which hardly see H and put it too near the atom that it is bonded to."], "notes_on_the_results": {"notes": ["DFT reaches this structure both by itself and after a learned potential has taken the relaxation's first steps. No distortion of lower symmetry was looked for, except any that an order of spins or orbitals brings, so the crystal may be unstable against one.", "Its volume ends 6% smaller than in the measured structure from which it began. The calculation leaves out thermal and zero-point expansion.", "The strongest bonds, judged by their lengths, form separate C₁₆H₁₂BN₂Cl groups, and the shortest contact between those is H–H at 2.15 Å. Between atoms other than H it is C–C at 3.28 Å.", "No moments survive from a start with parallel spins.", "The band gap is direct, at the zone-boundary point k = (0.5, 0, −0.5). The valence bands are as high at the zone-boundary point k = (0.5, 0, 0), to within 0.01 eV. Here k is in the reciprocal axes of the conventional cell."]}, "run_times": {"relaxation_and_ground_state": ["The learned potential PET-MAD, first guess at the structure, which DFT may not use (64 atoms): 37 s on 4 vCPUs (AMD EPYC).", "r²SCAN+rVV10 single point, 2 runs (64 atoms, spin-polarised): 27 s (16 k-points) and 27 s (20 k-points) on 16 vCPUs (Intel Xeon).", "r²SCAN+rVV10 relaxation, 3 runs (64 atoms): from 24 s (12 k-points, 8 steps) to 42 s (72 k-points, 2 steps) on 16 vCPUs (Intel Xeon), summing to 97 s.", "r²SCAN+rVV10 single point with band energies, 2 runs (64 atoms, 20 k-points): 19 s (bands at 27 k-points) and 42 s (bands at 66 k-points) on 16 vCPUs (Intel Xeon).", "Together these used 59 vCPU-minutes."]}}